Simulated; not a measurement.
{"formula": "Ca2Zn4Ga3Si", "space_group": "P-4m2", "property": "electric field gradients and quadrupole couplings", "method": {"name": "r²SCAN", "program": "dft", "known_error": "In our tests on 74 crystals, 83 quadrupole couplings of various elements lay typically 10% from the measured ones, and within 25% four times in five, though small ones can be far off."}, "notes": ["The gradients are for atoms at rest. Vzz is the tensor's principal value of largest size. A coupling is the size of eQVzz/h, for the isotope's tabulated quadrupole moment Q (Stone, IAEA, INDC(NDS)-0833, 2021). A site's number counts its element's sites in the structure's order."], "caution": "Some of these results are doubtful; see the notes after them.", "structure": {"cell": {"a": 4.126, "c": 10.883}, "sites": [["Ca", "2g", 0, 0.5, 0.25], ["Zn", "1a", 0, 0, 0], ["Zn", "1b", 0.5, 0.5, 0], ["Zn", "2g", 0, 0.5, 0.6373], ["Ga", "1c", 0.5, 0.5, 0.5], ["Ga", "2g", 0, 0.5, 0.8626], ["Si", "1d", 0, 0, 0.5]], "relaxed_in": "r²SCAN", "starting_structure": "a calculated one from the Alexandria database"}, "values": {"sites": {"Ca": {"Vzz_1e21_V_per_m2": 1.19, "asymmetry": 0.35, "isotope": "43Ca", "quadrupole_coupling_size_MHz": 1.17, "highest_NQR_line_MHz": 0.248}, "Zn1": {"Vzz_1e21_V_per_m2": -2.25, "asymmetry": 0.0, "isotope": "67Zn", "quadrupole_coupling_size_MHz": 6.62, "highest_NQR_line_MHz": 1.99}, "Zn2": {"Vzz_1e21_V_per_m2": -2.16, "asymmetry": 0.0, "isotope": "67Zn", "quadrupole_coupling_size_MHz": 6.37, "highest_NQR_line_MHz": 1.91}, "Zn3": {"Vzz_1e21_V_per_m2": -2.84, "asymmetry": 0.12, "isotope": "67Zn", "quadrupole_coupling_size_MHz": 8.38, "highest_NQR_line_MHz": 2.51}, "Ga1": {"Vzz_1e21_V_per_m2": -7.02, "asymmetry": 0.0, "Vzz_axis": "along c", "isotope": "69Ga", "quadrupole_coupling_size_MHz": 29.0, "highest_NQR_line_MHz": 14.5}, "Ga2": {"Vzz_1e21_V_per_m2": -2.62, "asymmetry": 0.11, "Vzz_axis": "along c (towards a neighbouring Zn)", "isotope": "69Ga", "quadrupole_coupling_size_MHz": 10.8, "highest_NQR_line_MHz": 5.42}, "Si": {"Vzz_1e21_V_per_m2": -3.21, "asymmetry": 0.0}}}, "ground_state": {"method": "r²SCAN", "program": "dft", "energy_above_hull_meV_per_atom": 47, "magnetic_order": "none"}, "notes_on_the_results": {"notes": ["By Löwdin's projections, Ga1's p orbital along the axis of Vzz holds 1.11 electrons, and the two across it 0.77 each on average; Ga2's p orbital along the axis of Vzz holds 1.12 electrons, and the two across it 1.05 each on average. These counts move charge from anions to cations, so they compare only between sites with like neighbours, and to about 0.03 electron. In our tests such counts followed large changes of a gradient, but not always those of about 10%.", "At Ca, Zn1, Zn2, Zn3 and Si, a coarser mesh of k-points may change the gradient by up to a quarter, or by 0.04 × 10²¹ V/m² where it is small."]}, "run_times": {"this_property": ["r²SCAN single point with electric field gradients (10 atoms, 2,250 k-points): 25 s on 16 vCPUs (AMD EPYC).", "r²SCAN single point with electric field gradients (10 atoms, 968 k-points): 39 s on 4 vCPUs (AMD EPYC).", "r²SCAN single point (10 atoms, 486 k-points): 32 s on 4 vCPUs (AMD EPYC).", "Together these used 11 vCPU-minutes."]}}